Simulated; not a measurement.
{"formula": "ZrAlB4", "space_group": "P6/mmm", "property": "optical response and colour of a metal", "method": {"name": "r²SCAN", "program": "dft", "known_error": "In our tests on 21 metals, its reflectance near 633 nm missed the measured one by 4 percentage points in the median, but by 19 to 28 in copper, TiN and AuAl₂, and in an earlier test by 38 in VN."}, "notes": ["The spectrum is that of independent particles, without local fields or spin–orbit coupling. The free electrons' damping isn't calculated, but taken as 0.1 eV. The transitions between bands are smeared by 0.1 eV, and their lifetimes, which would smooth peaks and dips, are left out.", "A reflectance is a flat surface's at normal incidence, and the colour is that of its mirror reflection in daylight. They and ε are means over polarisations. The film is free-standing and has that mean ε, and the sunlight is AM1.5G. The sphere is far smaller than the wavelength, and a value for a range is a mean over photon energy. The dip is the lowest clear local minimum from 390 to 750 nm, and its place is only rough.", "The lowest plasmon is taken as the first energy at which ε₁ rises through zero with an ε₂ under 2, or under 5 if that zero is sharp. The strongest peak of energy loss can lie far higher. Over 8 eV ε₁ often grazes zero, so the plasmon can be many eV wide, and another zero could have counted. Its energy hasn't been tested against measurement."], "values": {"unscreened_plasma_energy_of_free_electrons_eV": 5.35, "least_unscreened_plasma_energy_over_polarisations_eV": 5.29, "polarisation_of_plasmon_and_onset": "none, as they are those of the mean ε", "lowest_plasmon_eV": 21.59, "interband_onset_eV": null, "reflectance_percent": {"450 nm": 40, "550 nm": 42, "633 nm": 47, "650 nm": 48}, "permittivity_at_633_nm": {"ε1": 2.8, "ε2": 13}, "dip_in_reflectance": {"wavelength_nm": 450, "reflectance_percent": 40}, "interband_ε2": {"0.5 eV": 11, "0.75 eV": 10, "1 eV": 12, "1.25 eV": 16, "1.5 eV": 20, "2 eV": 12, "3 eV": 14, "5 eV": 9.7}, "colour_CIELAB": {"L*": 71, "a*": 3, "b*": 3, "C*": 4}, "sunlight_absorbed_by_an_opaque_piece_percent": 49, "daylight_through_a_10_nm_film_percent": 34, "width_of_hyperbolic_range_eV": 0.0, "absorption_of_a_small_sphere_in_water_um2_per_um3": {"400 to 700 nm": 14, "700 to 1350 nm": 7.1}, "mean_interband_ε2_from_800_to_2500_nm": 14}, "structure": {"cell": {"a": 3.053, "c": 6.971}, "sites": [["Zr", "1a", 0, 0, 0], ["Al", "1b", 0, 0, 0.5], ["B", "4h", "1/3", "2/3", 0.2692]], "relaxed_in": "r²SCAN", "starting_structure": "a calculated one from the Open Quantum Materials Database"}, "ground_state": {"method": "r²SCAN", "program": "dft", "energy_above_hull_meV_per_atom": 82, "magnetic_order": "none"}, "notes_on_the_results": {"notes": ["The free electrons' plasma energy is 5.35 eV (5.4 across c and 5.3 along c). The mean ε₁ first rises through zero at 1.10 eV, but with an ε₂ of 15 that is too damped to count as a plasmon. The lowest zero that is sharp, or has little loss, is the plasmon at 21.59 eV.", "Up to 8 eV, the mean ε₂ of the transitions between bands has local peaks of 20 at 1.5 eV, 14 at 3.2 eV and 14 at 7.2 eV. It is already over 1 at 0.3 eV, the lowest energy that is looked at, so no onset is given. A clear window, in which it stays under 1 just above the plasmon, is looked for only where the plasmon lies under 5 eV.", "At 633 nm, by axis, ε is −1.9 + 13i across c and 12 + 12i along c. Depending on the polarisation, it reflects 50% across c and 41% along c, a contrast of 9 points.", "Between 0.5 and 5 eV, a small sphere of it in water absorbs with its most prominent peak at 1.00 eV, where its cross-section for each volume is 8.4 μm² per μm³ and ε is −2.6 + 7.9i for the polarisation that absorbs most. By 5 eV that cross-section has risen further, to 37. The sphere's plasmon needs ε₁ near −3.5 and a small ε₂.", "From 6.60 eV to 7.27 eV, ε₁ is negative for one polarisation and positive for another, and that is the widest of several such stretches. But to count as hyperbolic it has to be larger in size than ε₂ in both, and no such range is 0.05 eV wide. Within that stretch it comes nearest at 6.72 eV, where ε is 3.1 + 11i across c and −2.8 + 15i along c."]}, "run_times": {"this_property": ["r²SCAN single point with independent-particle optics (6 atoms, 1,372 k-points, 40 bands, k·p interpolation between the k-points): 19 s on 4 vCPUs (AMD EPYC)."]}}